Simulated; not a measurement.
{"formula": "TlInTe2", "space_group": "I4/mcm", "property": "Seebeck coefficient against doping and temperature", "of": {"carriers": "electrons"}, "method": {"name": "Boltzmann equation at a constant relaxation time, on r²SCAN's bands with spin–orbit coupling and without rVV10", "program": "The DFT code and BoltzTraP2 26.3.1", "known_error": "In our tests on 18 doped crystals with gaps under 1 eV in r²SCAN, it missed 76 measured coefficients by 24 μV/K in the median, and nine in ten by under 100."}, "notes": ["BoltzTraP2 interpolated the bands from 225 k-points that symmetry leaves distinct, and misses further points near the edges by about 1 meV.", "The undoped values hang on the gap, and the coefficient above all on the assumption that electrons and holes have the same relaxation time. At 300 and 600 K they hold only for a perfect crystal, since a real one's defects can outnumber so few carriers. At 300 K the coefficient can be tens of μV/K off, since the sums count no state over 18 kT from the Fermi level.", "Each mass is that of one parabolic band with as many electrons and the same conductivity or Seebeck coefficient. Those are of the electrons alone, and count the undoped crystal's own among them.", "The values without an axis are for grains of all orientations side by side.", "While one sign of carrier conducts, the coefficient depends on how the relaxation time changes with energy, and not on its length. The second set of values has scattering in proportion to the density of states, which in doped crystals missed measurements by more, nearly always falling short, and sometimes had the wrong sign.", "Doping only moves the Fermi level in the static crystal's bands, which is crude at 10²¹ per cm³. Phonon drag and polarons are left out, and whether the crystal can be so doped or so heated isn't calculated.", "The remaining notes are on the crystal's structure and ground state.", "Without spin–orbit coupling, a narrow gap in r²SCAN+rVV10 of a compound of Sb, Te, Hg or Tl can be too wide as well as too narrow."], "caution": "Some of these results are doubtful; see the notes after them.", "values": {"net_doping_per_cm3": [1e+18, 1e+19, 1e+20, 1e+21], "seebeck_coefficient_microvolt_per_K": {"300 K": [-421, -234, -105, -36], "600 K": [-549, -359, -188, -69], "900 K": [-333, -420, -245, -93]}, "seebeck_coefficient_with_scattering_by_density_of_states_microvolt_per_K": {"300 K": [-341, -153, -26, -7], "600 K": [-444, -256, -93, -23], "900 K": [-160, -312, -149, -38]}, "seebeck_coefficient_by_axis_microvolt_per_K": {"a": {"300 K": [-424, -238, -107, -34], "600 K": [-548, -360, -187, -66], "900 K": [-249, -414, -242, -91]}, "c": {"300 K": [-418, -230, -102, -37], "600 K": [-550, -357, -188, -72], "900 K": [-476, -428, -247, -97]}}, "conductivity_over_relaxation_time_1e18_per_ohm_m_s": {"300 K": [0.13, 1.3, 9.9, 65], "600 K": [0.1, 0.98, 8.7, 63], "900 K": [0.19, 0.84, 7.7, 59]}, "conductivity_over_relaxation_time_by_axis_1e18_per_ohm_m_s": {"a": {"300 K": [0.11, 1.1, 8.6, 55], "600 K": [0.086, 0.84, 7.5, 52], "900 K": [0.18, 0.72, 6.6, 49]}, "c": {"300 K": [0.17, 1.7, 13, 86], "600 K": [0.13, 1.3, 11, 84], "900 K": [0.21, 1.1, 9.9, 78]}}, "undoped_seebeck_coefficient_microvolt_per_K": {"300 K": -434, "600 K": -234, "900 K": -183}, "undoped_seebeck_coefficient_with_scattering_by_density_of_states_microvolt_per_K": {"300 K": -404, "600 K": -75, "900 K": -10}, "undoped_seebeck_coefficient_by_axis_microvolt_per_K": {"a": {"300 K": -143, "600 K": -78, "900 K": -75}, "c": {"300 K": -1030, "600 K": -569, "900 K": -408}}, "undoped_conductivity_over_relaxation_time_1e18_per_ohm_m_s": {"300 K": 7.5e-06, "600 K": 0.011, "900 K": 0.16}, "undoped_conductivity_over_relaxation_time_by_axis_1e18_per_ohm_m_s": {"a": {"300 K": 7.6e-06, "600 K": 0.011, "900 K": 0.16}, "c": {"300 K": 7.4e-06, "600 K": 0.01, "900 K": 0.16}}, "undoped_carriers_of_each_sign_per_cm3": {"300 K": 39000000000000.0, "600 K": 7e+16, "900 K": 1.2e+18}, "fermi_level_above_the_conduction_band_bottom_eV": {"300 K": [-0.06, 0.01, 0.11, 0.33], "600 K": [-0.19, -0.07, 0.07, 0.32], "900 K": [-0.31, -0.17, 0.02, 0.3]}, "conductivity_mass_in_electron_masses": {"300 K": [0.22, 0.22, 0.28, 0.43], "600 K": [0.28, 0.29, 0.32, 0.45], "900 K": [0.34, 0.34, 0.37, 0.48]}, "seebeck_mass_in_electron_masses": {"300 K": [0.57, 0.6, 0.82, 1.2], "600 K": [0.8, 0.81, 0.93, 1.2], "900 K": [0.95, 0.95, 1.0, 1.1]}, "highest_power_factor_over_relaxation_time_1e10_W_per_m_K2_s": {"300 K": 11, "600 K": 36, "900 K": 60}, "doping_at_that_power_factor_per_cm3": {"300 K": 2e+20, "600 K": 3e+20, "900 K": 4e+20}, "seebeck_coefficient_at_that_power_factor_microvolt_per_K": {"300 K": -76, "600 K": -118, "900 K": -144}, "with_a_coefficient_of_at_least_100_microvolt_per_K": {"highest_power_factor_over_relaxation_time_1e10_W_per_m_K2_s": {"300 K": 11}, "doping_at_that_power_factor_per_cm3": {"300 K": 1e+20}, "seebeck_coefficient_at_that_power_factor_microvolt_per_K": {"300 K": -101}}, "gap_of_these_bands_eV": 0.64}, "structure": {"cell": {"a": 8.524, "c": 7.22}, "sites": [["Tl", "4a", 0, 0, 0.25], ["In", "4b", 0, 0.5, 0.25], ["Te", "8h", 0.1803, 0.6803, 0]], "relaxed_in": "r²SCAN+rVV10", "starting_structure": "a measured one from the Crystallography Open Database"}, "ground_state": {"method": "r²SCAN+rVV10", "program": "dft", "energy_above_hull_meV_per_atom": 0, "magnetic_order": "none"}, "notes_on_the_results": {"notes": ["The undoped crystal's own electrons and holes change the coefficient by 10 μV/K or more up to 10¹⁹ per cm³ at 900 K, and the second set's often at heavier doping and lower temperature too. Those values hang on the gap, and on giving electrons and holes the same relaxation time. r²SCAN usually makes a gap too narrow. HSE06 gives these bands a gap of 0.84 eV.", "The bands have a gap of 0.64 eV, against a gap of 0.73 eV without spin–orbit coupling.", "Within 0.3 eV of their bottom, the conduction bands have minima at a point near k = (0.5, 0.5, 0.25) (4 valleys) and at a point near k = (1, 0, 0.14) (2 valleys, 0.07 eV higher). Here k is in the reciprocal axes of the conventional cell. Valleys with a barrier of under 15 meV between them count as one.", "The highest power factor is sought among the dopings of 10¹⁷ to 10²¹ per cm³ that give the coefficient the carriers' own sign, and leave the Fermi level within 0.5 eV of the gap. At 300 K its coefficient is under 100 μV/K in size, so the carriers' own conduction of heat would leave a poor thermoelectric."]}, "run_times": {"this_property": ["r²SCAN single point, 2 runs (8 atoms): 5 s (32 k-points) and 13 s (144 k-points) on 4 vCPUs (AMD EPYC).", "r²SCAN single point with band energies, 6 runs (8 atoms, 5×5×5 k-mesh): from 9 s to 14 s (both of those: bands at 10 k-points) on 4 vCPUs (AMD EPYC), summing to 64 s.", "r²SCAN+SOC single point with band energies (8 atoms, 4×4×4 k-mesh, bands at 23 k-points): 31 s on 4 vCPUs (Intel Xeon Platinum 8488C).", "r²SCAN+SOC single point with band energies, 2 runs (8 atoms, 4×4×4 k-mesh): 15 s (bands at 96 k-points) and 25 s (bands at 88 k-points) on 16 vCPUs (AMD EPYC).", "r²SCAN+SOC single point with band energies (8 atoms, 4×4×4 k-mesh, bands at 46 k-points): 3 s on one H100 GPU.", "BoltzTraP2, band interpolation and Boltzmann transport (8 atoms, 7 bands, 225 irreducible k-points): 7 s on 4 vCPUs (AMD EPYC).", "BoltzTraP2, band interpolation and search for valleys (8 atoms, 7 bands, 225 irreducible k-points): 11 s on 4 vCPUs (AMD EPYC).", "Together these used 19 vCPU-minutes and 3 s of an H100."]}}